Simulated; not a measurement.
{"formula": "Zr2I3Cl3", "space_group": "P-62m", "property": "refractive index and optical absorption", "method": {"name": "r²SCAN+rVV10 by independent particles, moved to HSE06's gap, without excitons, local fields, phonons or spin–orbit coupling", "program": "dft", "known_error": "In our tests on 54 crystals with direct gaps over 1.2 eV, it missed the refractive index measured below the gap by 3% on average, while Abbe numbers were about a quarter too high, and absorption near the edge was often only half the measured."}, "caution": "The crystal's structure or ground state is in some doubt; see the notes after the results.", "structure": {"cell": {"a": 7.169, "c": 6.272}, "sites": [["Zr", "2e", 0, 0, 0.2445], ["I", "3f", 0.3398, 0, 0], ["Cl", "3g", 0.7186, 0, 0.5]], "relaxed_in": "r²SCAN+rVV10", "starting_structure": "a calculated one from the Open Quantum Materials Database"}, "values": {"refractive_index_at_long_wavelengths": 2.64, "electronic_permittivity": 7.59, "refractive_index_at_589_nm": 1.69, "refractive_index_at_589_nm_by_polarisation": {"across c": 2.14, "along c": 0.77}, "birefringence_at_long_wavelengths": 1.654, "birefringence_at_589_nm": 1.371, "abbe_number": null, "onset_of_direct_absorption_at_1_per_μm_eV": 1.14, "onset_above_band_gap_eV": 0.26, "onset_of_direct_absorption_at_10_per_μm_eV": 1.24, "direct_absorption_at_589_nm_per_μm": 19, "efficiency_of_an_ideal_solar_cell_0.5_μm_thick_by_direct_absorption_percent": 24.5}, "ground_state": {"method": "r²SCAN+rVV10", "program": "dft", "energy_above_hull_meV_per_atom": 22, "magnetic_order": "none"}, "notes_on_the_results": {"notes": ["Every transition is moved up by 0.55 eV, which makes the least direct gap 0.92 eV, as in HSE06. The band gap in HSE06 is 0.88 eV, and without phonons nothing is absorbed between the two.", "The transition across r²SCAN+rVV10's least direct gap, at L, is forbidden or nearly so: its Kane energy 2|p|²/m is under 0.01 eV. The first transition at that point whose mean Kane energy is 1 eV or more lies 0.54 eV higher.", "The polarisations' onsets lie close together: their spread, from where one reaches 1 per μm to where all do, is 0.06 eV.", "Up to 8 eV, the mean ε₂, smoothed by 0.1 eV, has peaks of 14 at 1.5 eV, 3.3 at 3.7 eV, 3.4 at 4.5 eV and 6.0 at 6.8 eV.", "Light of 589 nm lies above the direct gap, so the index there is the real part of a complex one, which we haven't tested and which can change fast with the wavelength. The mean index doesn't rise from 656 nm to 486, where it is 1.79 and 1.65, so it has no Abbe number.", "The mean indices, the absorption, its onsets and the efficiency are from n and k averaged over the three principal polarisations, whose permittivities are the eigenvalues of the complex tensor. The electronic permittivity is the mean of those eigenvalues in the static limit, and so needn't be the mean index squared. At 589 nm the three polarisations have indices of 0.77, 2.14 and 2.14, and coefficients 4πk/λ of 56, 0.49 and 0.49 per μm. Where the polarisations differ much, a real film or powder can be far from their mean, depending on its grains' size and orientation. For the first polarisation, ε₁ is negative, and a flat face would reflect 69% of the light, so the coefficient says how fast light dies away inside the crystal, and not how much of a beam is absorbed. Strong transitions at lower photon energies push at least one polarisation's ε₁ near or below zero there. Local fields and those transitions' lifetimes would move and weaken that resonance, so the values at this wavelength are only rough.", "Sunlight (AM1.5G) offers 52.1 mA/cm² above the band gap of 0.88 eV, of which a film 500 nm thick on a mirror, with no reflection at its front, absorbs 45.1. With only the radiative loss of a perfect absorber with that gap, a film's efficiency would be 24.5%. That is as uncertain as the absorption near the edge.", "The shift exceeds the gap that it corrects, so the strength of the absorption near the edge is uncertain. Local fields would lower the index and the absorption most for light polarised perpendicular to its chains. If p, d or f levels of I form a band edge, spin–orbit coupling mixes them, which can brighten a weak or forbidden transition, though not one that parity forbids.", "The onsets share the error of HSE06's gap. In our tests on 27 semiconductors to which it gave under 1 eV, HSE06 missed the measured gap by 0.2 eV on average.", "The remaining notes are on the crystal's structure and ground state.", "In r²SCAN+rVV10, a gap as narrow as this crystal's is often half the real one, or less."]}, "run_times": {"this_property": ["HSE06 single point with band energies (8 atoms, 80 k-points, bands at 5 k-points): 42 s on 16 vCPUs (Intel Xeon).", "r²SCAN+rVV10 single point with independent-particle optics (8 atoms, 150 k-points, 106 bands, k·p interpolation between the k-points): 1.8 min on 4 vCPUs (Intel Xeon).", "r²SCAN+rVV10 single point with independent-particle optics (8 atoms, 150 k-points, 1 k-point for the optics, 22 empty bands): 56 s on 4 vCPUs (Intel Xeon).", "Together these used 22 vCPU-minutes."]}}